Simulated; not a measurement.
{"formula": "Sr2YAg5S6", "space_group": "C2/m", "property": "doping limits", "method": {"name": "r²SCAN supercells of the charged native defects, at one k-point, corrected for their size, and set against HSE06's band edges", "program": "VASP 6.6.1, with our DFT code for the band edges and the permittivity, and pydefect 0.10.1 for the correction", "known_error": "Where two crystals' limits differed by 0.75 eV or more, the one with the lower value had reached the higher measured carrier density in 26 of 26 p-type pairs, mostly against three oxides, and 36 of 47 n-type ones, and in wide gaps the limits can be too hopeful by 0.7 eV or more."}, "notes": ["The limits are from vacancies of Ag, Sr, Y and S; interstitial Ag, Sr, Y and S; the antisites S on Ag, S on Sr, S on Y, Ag on S, Sr on S, Sr on Ag, Y on S, Y on Ag, Y on Sr, Ag on Sr, Ag on Y and Sr on Y. Net charges are in brackets, with any spin. With its electrons paired, each is taken at its usual charges, or, if it has none, at growing charges of both signs, up to one that is too great for it, and beyond 4 only as far as its ions' full charges lead. Unpaired electrons are tried where one of those states has a level for them. A listed state needn't be the defect's stable one anywhere in the gap, and at a high charge may include carriers that the host traps beside it. The supercell has 70 atoms, and its images lie 11.2 Å apart. There, at one mean-value k-point, away from Γ, VASP relaxed 155 defect structures with PBEsol, and then, with r²SCAN, each defect's best at each charge that it held. A relaxation stops, often at its first step in the second functional, once it is predicted to gain under 4 meV more in the first or 8 meV in the second, and that gain is counted. One that runs out of steps may have up to 50 meV left. The size correction (after Kumagai and Oba) uses a static permittivity of 13.9 to 15.1 by axis.", "A limit is the Fermi level at which the first of these native defects costs nothing, and says nothing of whether a dopant dissolves or is shallow.", "The remaining notes are on the crystal's structure and ground state.", "r²SCAN puts Cu's and Ag's filled d levels too high, so such a compound's gap is typically 0.6 to 1.1 eV too narrow, and can close."], "structure": {"cell": {"a": 13.724, "b": 4.048, "c": 11.226, "beta": 96.6}, "sites": [["Ag", "2a", 0, 0, 0], ["Ag", "4i", 0.0122, 0, 0.2509], ["Ag", "4i", 0.3479, 0, 0.0415], ["Sr", "4i", 0.2568, 0, 0.6953], ["Y", "2d", 0, 0.5, 0.5], ["S", "4i", 0.1289, 0, 0.4504], ["S", "4i", 0.1579, 0, 0.1135], ["S", "4i", 0.3998, 0, 0.271]], "relaxed_in": "r²SCAN", "starting_structure": "a calculated one, made by putting other elements into a structure from the Materials Project or the Crystallography Open Database and relaxing it with the learned potential PET-OMat"}, "values": {"host_band_gap_eV": 2.29, "p_type_limit_above_valence_band_eV": null, "n_type_limit_below_conduction_band_eV": 1.07, "growth_for_these_limits": "the best for each doping"}, "ground_state": {"method": "r²SCAN", "program": "our DFT code", "energy_above_hull_meV_per_atom": 0, "magnetic_order": "none"}, "notes_on_the_results": {"notes": ["Aligned by the mean electrostatic potential, HSE06's valence-band top lies 0.48 eV below r²SCAN's, and its conduction-band bottom 0.14 eV above r²SCAN's, whose gap is 1.67 eV with the supercell's settings. The chemical potentials are bounded by the crystal's competing phases, calculated in our DFT code with r²SCAN at 0 K. Any lower form of its own formula is ignored.", "p-type limit: not settled, since the whole cell rearranged around one form of Sr on S (4+), which might pin first. The structures that did settle put it at 0.08 eV or more, counted from the valence-band top into the gap. With the Fermi level at that value, interstitial Ag (+) costs nothing. This is with chemical potentials, counted from the elements at 0 K, of −0.20 eV for Ag, −4.93 eV for Sr, −6.15 eV for Y and 0.00 eV for S, in equilibrium with elemental S, solid SrS from the Materials Project and solid SrY₂S₄ from the Materials Project.", "In that growth, with the Fermi level at the valence-band top, the formation energies, in the order in which the donors would pin it, are −0.08 eV for interstitial Ag (+), 0.17 eV for Y on Ag (2+), 0.10 eV for Y on Sr (+), 0.56 eV for interstitial Y (3+), 0.49 eV for interstitial Sr (2+), 1.01 eV for Ag on S (3+), 0.34 eV for Sr on Ag (+), 0.84 eV for the S vacancy (2+), 1.30 eV for S on Ag (3+), 1.99 eV for Sr on S (4+), 3.46 eV for Y on S (5+), 0.74 eV for S on Ag (+), 1.70 eV for Ag on S (2+, spin 1/2), 3.49 eV for Y on S (4+, spin 1/2), 2.85 eV for Sr on S (3+, spin 1/2), 2.11 eV for S on Sr (2+), 3.26 eV for Y on S (3+), 1.38 eV for Ag on S (+), 1.54 eV for the S vacancy (+, spin 1/2), 3.20 eV for Sr on S (2+), 1.72 eV for S on Y (+), 1.82 eV for S on Sr (+, spin 1/2), 4.35 eV for Y on S (2+, spin 1/2) and 7.20 eV for Y on S (+). Where a defect costs more at a greater charge, by these energies it never takes that charge with the Fermi level in the gap. For a lower form of Y on S (+), a lower form of Y on S (3+) and a lower form of Y on S (5+) there is only a rough estimate from PBEsol, by which each would pin the Fermi level later. Interstitial Ag (+) has 3 S at 2.54 to 2.77 Å and 6 Ag at 2.78 to 2.88 Å.", "n-type limit: 1.07 eV, counted from the conduction-band bottom into the gap. With the Fermi level there, Sr on Y (−) costs nothing. This is in the growth that favours n-type doping most, with chemical potentials, counted from the elements at 0 K, of 0.00 eV for Ag, −4.59 eV for Sr, −5.57 eV for Y and −0.37 eV for S, in equilibrium with elemental Ag, solid Ag₂S from the Materials Project and solid SrY₂S₄ from the Materials Project.", "In that growth, with the Fermi level at the conduction-band bottom, the formation energies, in the order in which the acceptors would pin it, are −1.07 eV for Sr on Y (−), −0.91 eV for the Ag vacancy (−), −1.69 eV for Ag on Y (2−), −1.65 eV for the Sr vacancy (2−), −2.23 eV for the Y vacancy (3−), −0.55 eV for Ag on Sr (−), −1.05 eV for S on Y (3−), −0.46 eV for S on Sr (2−), −0.41 eV for S on Sr (4−), −0.21 eV for S on Sr (3−, spin 1/2), −0.03 eV for S on Y (2−, spin 1/2), 0.08 eV for interstitial S (2−), 1.64 eV for the S vacancy (2−), 0.90 eV for S on Sr (−, spin 1/2), 3.00 eV for Ag on S (3−), 1.05 eV for interstitial S (−, spin 1/2), 2.66 eV for Ag on S (2−, spin 1/2), 1.35 eV for S on Y (−), 1.51 eV for the S vacancy (−, spin 1/2) and 2.57 eV for Ag on S (−). Where a defect costs more at a greater charge, by these energies it never takes that charge with the Fermi level in the gap. For S on Y (5−), Sr on S (2−), Sr on S (4−), Y on S (−) and Y on S (3−) there is only a rough estimate from PBEsol, by which each would pin the Fermi level later. Sr on Y (−) has 6 S at 2.92 Å and 4 Ag at 3.44 Å, where Y had 6 S at 2.78 Å and 4 Ag at 3.47 Å.", "S on Ag (2+), S on Sr (4+), S on Sr (3+), S on Y (3+) and S on Y (2+) are left out, since each doesn't hold that charge here, and takes electrons from the valence band or from distant atoms. Whether a defect holds a charge was tested only in PBEsol or r²SCAN, so a state that is left out might be held with the Fermi level between r²SCAN's band edge and HSE06's. A hole or an electron in a wide orbital that is made of a band's own states is taken to move with that band's edge from r²SCAN to HSE06. The formation energies above include that change, which is 0.97 eV for S on Sr (2+) and 0.48 eV for S on Sr (+, spin 1/2)."]}, "run_times": {"this_property": ["Our DFT code, r²SCAN single point (14 atoms, 36 k-points): 16 s on 4 vCPUs (Intel Xeon Platinum 8488C).", "Our DFT code, HSE06 single point with band energies (14 atoms, 36 k-points, bands at 2 k-points): 69 s on 16 vCPUs (AMD EPYC).", "Our DFT code, r²SCAN single point with band energies (14 atoms, 96 k-points, bands at 4 k-points): 42 s on 4 vCPUs (Intel Xeon).", "Our DFT code, r²SCAN DFPT Γ-point phonons, permittivity and Born charges with their ground state (14 atoms, 60 k-points, further k-points of its own for the field's response): 82 s on 16 vCPUs (AMD EPYC).", "pydefect, finite-size charge corrections, 199 runs: 1 to 3 s each on 4 vCPUs (AMD EPYC), summing to 7.2 min.", "Its runs, timed or not, include those on the perfect crystal, and any on an element, but not those behind its hull of competing phases."]}}